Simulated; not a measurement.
{"formula": "Bi(NO3)3", "space_group": "P2_1/c", "property": "band gap", "method": {"name": "HSE06, without phonons or spin–orbit coupling, but for the values that name the coupling", "program": "dft", "known_error": "In our tests on 56 compounds of Tl, Pb or Bi, HSE06 without spin–orbit coupling missed the measured gap by 0.5 eV on average, and was usually too wide."}, "notes": ["The nitrate ion also absorbs light near 4.1 eV, by an excitation within the ion, which a band gap leaves out (in water at 303 nm: Holliman et al., 2017, Sci. Rep. 7, 11105).", "HSE06's band edges were sought on its k-mesh, at points where the ground state's bands lie at or near their edges, and where its own levels pointed to a narrower gap. So a place that symmetry doesn't fix is usually taken from those bands, and is only rough.", "The change that spin–orbit coupling makes to the gap is from HSE06 made self-consistent with it.", "HSE06's band edges weren't searched for again with the coupling, so its gap with that may really be narrower.", "In our tests on 16 gaps under 4 eV, HSE06 with the coupling was 0.2 eV narrower than measured on average, and it can be 1 eV narrower in an ionic crystal.", "Coordinates of k are in the reciprocal axes of the conventional cell."], "caution": "The crystal's structure or ground state is in some doubt; see the notes after the results.", "values": {"band_gap_eV": 5.11, "gap_type": "direct", "valence_top_at": "near k = (0.06, 0.43, −0.06)", "conduction_bottom_at": "near k = (0.06, 0.43, −0.06)", "least_direct_gap_eV": 5.11, "band_gap_with_spin_orbit_eV": 4.56, "gap_type_with_spin_orbit": "indirect, but nearly direct", "least_direct_gap_with_spin_orbit_eV": 4.58}, "structure": {"cell": {"a": 10.906, "b": 6.281, "c": 9.77, "beta": 93.16}, "sites": [["Bi", "4e", 0.2335, 0.1536, 0.2166], ["N", "4e", -0.0018, 0.1324, 0.6581], ["N", "4e", 0.2924, 0.7149, 0.2021], ["N", "4e", 0.3843, 0.2092, 0.9744], ["O", "4e", 0.0399, 0.262, 0.5753], ["O", "4e", 0.0598, 0.0879, 0.7667], ["O", "4e", 0.1046, 0.5497, 0.8688], ["O", "4e", 0.2153, 0.6998, 0.6166], ["O", "4e", 0.2652, 0.217, 0.9596], ["O", "4e", 0.3224, 0.527, 0.1907], ["O", "4e", 0.3385, 0.6715, 0.7975], ["O", "4e", 0.4288, 0.1398, 0.0853], ["O", "4e", 0.4448, 0.2289, 0.3805]], "relaxed_in": "r²SCAN+rVV10", "starting_structure": "a guess, made by putting other elements into another crystal's structure, and relaxing or resizing it with learned potentials"}, "ground_state": {"method": "r²SCAN+rVV10", "program": "dft", "energy_above_hull_meV_per_atom": 0, "band_gap_eV": 3.84, "band_gap_with_spin_orbit_eV": 3.51, "magnetic_order": "none"}, "notes_on_the_results": {"notes": ["The remaining notes are on the crystal's structure and ground state.", "The ground state's band edges weren't searched for again with spin–orbit coupling, so its gap with that may be too wide."]}, "run_times": {"this_property": ["HSE06 single point with band energies (52 atoms, 12 k-points, bands at 8 k-points): 42 s on 32 vCPUs (AMD EPYC).", "HSE06 single point with band energies (52 atoms, 8 k-points, bands at 3 k-points): 41 s on 16 vCPUs (AMD EPYC).", "HSE06+SOC single point with band energies (52 atoms, 8 k-points, bands at 3 k-points): 3.9 min on 32 vCPUs (AMD EPYC).", "Together these used 2.6 vCPU-hours."]}}